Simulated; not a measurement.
{"formula": "Mg2CuGa3", "space_group": "Pmm2", "property": "orbital make-up of the electronic states", "method": {"name": "r²SCAN, with Löwdin's projections of the states", "program": "our DFT code", "known_error": "In our tests on 61 crystals, our DFT code and VASP agreed within 0.05 eV on a centre and 1 point on a share nine times in ten, but another choice of orbitals often changes a share by 10 to 60% of itself, and typically moves a centre by 0.1 eV, or by 0.3 for an early metal's d and 0.7 for a metal's p."}, "notes": ["Our DFT code projects the states on free atoms' orbitals, made orthogonal by Löwdin's method, and our own script averages over energy, so counts and shares are approximate.", "A shell's centre is the mean energy of the middle 80% of its filled states, over all its element's atoms, and its marks are the means around their 10% and 90% points. Its count includes its share of the bonds, so a formally empty shell has one too.", "Energies are from the Fermi level, and states are counted down to −12 eV, or −17 for Ga 4s and Ga 4p. A shell may have gaps between its marks, so its centre is a mean and needn't be a level. Weight in a distant band can pull a mark far out, and the centre too.", "Densities of states are of both spins, and are converged to about 5%, except beside narrow peaks and in dips. Those at the Fermi level are averaged over about 0.1 eV, so beside a steep edge they take in its tail.", "The rest of the states lies in shells that aren't named, such as most elements' outer s, or in no orbital, as between the atoms. Most metals' empty p shells aren't projected on, so their neighbours' counts and shares take in part of that weight."], "structure": {"cell": {"a": 3.258, "b": 4.245, "c": 7.436}, "sites": [["Mg", "1a", 0, 0, 0], ["Mg", "1b", 0, 0.5, 0.462], ["Cu", "1c", 0.5, 0, 0.3104], ["Ga", "1c", 0.5, 0, 0.6343], ["Ga", "1d", 0.5, 0.5, 0.1516], ["Ga", "1d", 0.5, 0.5, 0.8132]], "relaxed_in": "r²SCAN", "starting_structure": "a calculated one from the Alexandria database"}, "values": {"filled_shells": {"Cu 3d": {"electrons_per_atom": 9.8, "centre_eV": -3.56, "lower_mark_eV": -4.2, "upper_mark_eV": -2.7}, "Ga 4s": {"electrons_per_atom": 1.3, "centre_eV": -6.76, "lower_mark_eV": -9.8, "upper_mark_eV": -2.0}, "Ga 4p": {"electrons_per_atom": 2.7, "centre_eV": -3.5, "lower_mark_eV": -7.8, "upper_mark_eV": -0.7}}, "states_at_the_fermi_level_per_eV_per_atom": 0.29, "mean_states_per_eV_per_atom_in_ranges_from_the_fermi_level": {"−1.5 to 0 eV": 0.3, "−0.3 to 0 eV": 0.28, "0 to 0.3 eV": 0.28, "0 to 1.5 eV": 0.29}, "shares_at_the_fermi_level_percent": {"Ga 4p": 60, "Ga 4s": 13, "Cu 3d": 5, "the rest": 21}, "states_at_the_fermi_level_per_eV_per_atom_of_its_element": {"Cu 3d": 0.086, "Ga 4s": 0.079, "Ga 4p": 0.35}}, "ground_state": {"method": "r²SCAN", "program": "our DFT code", "energy_above_hull_meV_per_atom": 56, "magnetic_order": "none"}, "notes_on_the_results": {"notes": ["Within 1.5 eV of the Fermi level the density of states, per eV and atom and averaged over about 0.1 eV, is highest (0.32) at −1.15 eV. Within 1.5 eV of the Fermi level it is lowest (0.27) at −0.05 eV."]}, "run_times": {"this_property": ["Our DFT code, r²SCAN single point with density of states (6 atoms, 495 k-points, 2,880-point k-mesh for the density of states): 23 s on 16 vCPUs (AMD EPYC)."]}}